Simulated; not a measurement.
{"formula": "BeSiN2", "space_group": "I-42d", "property": "point defect", "of": {"defect": "interstitial Be"}, "method": {"name": "HSE06 supercell at one k-point, with the atoms held where r²SCAN left them after a search in PBEsol, and corrected for its size", "program": "VASP 6.6.1, with our DFT code for the band gap and the permittivities, and pydefect 0.10.1 for the correction"}, "notes": ["Charges from +2 to 0 were calculated, in a supercell of 96 atoms whose images lie 9.5 Å apart. There, at one mean-value k-point, away from Γ, VASP relaxed seven defect structures with PBEsol, and then, with r²SCAN, the best at each charge that the defect held. A relaxation stops, often at its first step in the second functional, once it is predicted to gain under 4 meV more in the first or 8 meV in the second, and that gain is counted. One that runs out of steps may have up to 50 meV left. The size correction (after Kumagai and Oba) uses a static permittivity of 8.2 to 8.4 by axis.", "Each charge's spin was chosen at a k-point that splits degenerate levels, and in PBEsol unless another came close there, so a higher one may be the true one. Only its likeliest places were calculated, so a lower one may have been missed. Only the nearest neighbours are listed, so longer bonds may be left out.", "The remaining notes are on the crystal's structure and ground state.", "The gap in r²SCAN is typically 20 to 30% too narrow, by our tests."], "caution": "Some of these results are doubtful; see the notes after them.", "structure": {"cell": {"a": 4.051, "c": 8.116}, "sites": [["Be", "4a", 0, 0, 0], ["Si", "4b", 0, 0, 0.5], ["N", "8d", 0.2558, 0.25, 0.125]], "relaxed_in": "r²SCAN", "starting_structure": "a calculated one from the Alexandria database"}, "values": {"host_band_gap_eV": 4.87, "stable_charges": [2, 1, 0], "further_charges_may_be_stable": true, "transition_levels": [{"charges": "+2/+1", "above_valence_band_eV": null, "below_conduction_band_eV": null}, {"charges": "+1/0", "above_valence_band_eV": null, "below_conduction_band_eV": null}]}, "ground_state": {"method": "r²SCAN", "program": "our DFT code", "energy_above_hull_meV_per_atom": 0, "magnetic_order": "none"}, "notes_on_the_results": {"notes": ["VASP then ran HSE06 on three of the defect's structures and on the perfect cell, with the atoms held. Those are the states that were stable in r²SCAN or might become so, and the hybrid hasn't tested any other charge. The valence-band top is the perfect cell's highest level, moved by r²SCAN's step from its k-point to the true top, and the gap of 4.9 eV is HSE06's by our DFT code.", "A carrier is widely spread in the hybrid. In so small a cell its exchange with itself and the size correction then make its level too deep, so that isn't settled.", "As the Fermi level rises through the gap, the defect's charge goes from +2 to +1, then 0. (+2/+1) isn't settled, and came out 4.66 eV above the valence-band top and 0.21 eV below the conduction-band bottom. (+1/0) isn't settled: at a charge of 0, a further electron may well be held like the one before it, but this method can't show by how much. It isn't known whether the defect can turn negative.", "Counting from the valence-band top, the study from r²SCAN's energies, in the same gap, has (+2/+1) at 4.75 eV; (+1/0) not settled.", "At a charge of +2, it has 4 N at 1.66 to 1.72 Å. At a charge of +1, with one unpaired electron, it has 4 N at 1.65 to 1.73 Å.", "At a charge of +1 a carrier has a wide orbital, which in so small a cell gains up to 0.16 eV too much by exchange with itself, so it may be bound that much less.", "These further numbers aren't settled. By HSE06's own states, at +2, +1 and 0, (+1/0) lies 0.18 eV inside the conduction band. The energy of so spread an electron depends on the cell. At its one k-point, the perfect crystal's lowest empty level lies 0.85 eV above the conduction-band bottom, and the electron gains up to 0.16 eV by exchange with itself.", "HSE06 often makes so wide a gap too narrow, by a few tenths of an eV or, in the widest, by over 2 eV, so levels may lie further from one edge or both than is given, and one just inside the true gap may be missed.", "Another form of this crystal is 2 meV per atom lower, so this one may be unstable to a distortion that this supercell can't hold."], "on_the_method": {"known_error": "This sort of defect wasn't checked systematically, but donors' levels deeper than 0.1 eV were 0.3 eV from measured ones on average, and anion vacancies' 0.5 eV."}}, "run_times": {"this_property": ["Our DFT code, r²SCAN single point (8 atoms, 128 k-points): 5 s on 4 vCPUs (Intel Xeon).", "Our DFT code, HSE06 single point with band energies (8 atoms, 75 k-points, bands at 1 k-point): 8 s on 16 vCPUs (Intel Xeon).", "Our DFT code, r²SCAN single point with band energies (8 atoms, 245 k-points, bands at 4 k-points): 5 s on 4 vCPUs (Intel Xeon).", "Our DFT code, r²SCAN DFPT Γ-point phonons, permittivity and Born charges with their ground state (8 atoms, 128 k-points, further k-points of its own for the field's response): 17 s on 4 vCPUs (AMD EPYC).", "pydefect, finite-size charge corrections, 9 runs: 2 to 3 s each on 4 vCPUs, summing to 20 s.", "Its runs, timed or not, include those on the perfect crystal, and the semilocal search for the defect's structures."]}}